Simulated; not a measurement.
{"formula": "TiSe2", "space_group": "P-3m1", "property": "the elastic constants, and the bulk, shear and Young's moduli", "method": {"name": "small strains, starting from the crystal as relaxed in BLYP", "program": "our DFT code", "run_in": "BLYP", "as_run": ["Our DFT code strained the relaxed crystal, in BLYP."], "by_quantity": ["elastic constant C₁₁, elastic constant C₁₂, elastic constant C₁₃, elastic constant C₃₃, elastic constant C₄₄, elastic constant C₆₆: BLYP; from a calculation that gave no moduli"], "in_general": "The cell is strained slightly along each independent direction, its atoms are relaxed, and the elastic constants are read from the stresses, in the ground state's own method and magnetic order. The moduli are Hill's means for a dense polycrystal at 0 K. They say how a perfect crystal gives at first, and nothing of when it yields or breaks. Our DFT code, VASP or ABINIT gives the forces and stresses, and our own scripts fit the constants to them. Outside our DFT code they also relax the atoms, and they correct VASP's stress for its cutoff."}, "notes": ["Our DFT code strained the relaxed crystal, in BLYP."], "caution": "Some of these results are doubtful; see the notes after them.", "structure": {"cell": {"a": 3.647, "c": 11.201}, "sites": [["Ti", "1a", 0, 0, 0], ["Se", "2d", "1/3", "2/3", 0.1365]], "relaxed_in": "BLYP", "starting_structure": "a measured one from the Crystallography Open Database"}, "values": {"bulk_modulus_in_GPa": null, "shear_modulus_in_GPa": null, "Young's_modulus_in_GPa": null}, "notes_on_the_results": {"notes": ["Elastic constants in GPa (atoms relaxed under strains of about 2%, x along a and y in the plane of a and b): C₁₁ = 52.3, C₁₂ = 11.5, C₁₃ = 0.0, C₃₃ = 0.0, C₄₄ = 0.0, C₁₄ = 0.0.", "Hill's mean would give a bulk modulus of 7.1 GPa and a shear modulus of 5.2 GPa. Those may be far off, and don't count as results, since the strain ε₃ costs too little to tell whether the crystal is mechanically stable."], "on_the_method": {"caveats": ["Its layers, chains or molecules are all but unbound in this functional, so its volume probably depends on where the relaxation stopped."]}}, "run_times": {"this_calculation": ["Our DFT code, BLYP relaxation in a fixed cell for the elastic constants, 4 runs (3 atoms, 2,800 k-points): from 27 s to 53 s (both of those: cell with vacuum, 4 steps) on 16 vCPUs, summing to 2.9 min."]}}